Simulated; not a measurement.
{"formula": "Zr2Pt2AlSb", "space_group": "I-42d", "property": "band gap under pressure", "method": {"name": "r²SCAN, from cells of slightly less and more volume with the shape and atoms relaxed, at 0 K", "program": "dft", "known_error": "In our tests of r²SCAN on nine mostly stiff crystals without moments, the gap's dE/d ln V was on average 1.0 eV from the measured one and its dE/dP 7 meV per GPa, though a soft crystal's error per GPa can be many times that."}, "notes": ["The slopes leave out spin–orbit coupling, which can change them.", "The remaining notes are on the crystal's structure and ground state.", "In an intermetallic compound, boride, carbide or silicide of a transition metal, the gap in r²SCAN can be too wide as well as too narrow.", "With spin–orbit coupling a gap in r²SCAN is usually too narrow, so it needn't be nearer the real one than the gap without."], "values": {"gap_slope_with_pressure_meV_per_GPa": 12.3, "gap_slope_with_log_volume_eV": -1.78, "least_direct_gap_slope_with_log_volume_eV": -1.78, "hydrostatic_bulk_modulus_GPa": 144}, "structure": {"cell": {"a": 6.3, "c": 12.602}, "sites": [["Zr", "8c", 0, 0, 0.2459], ["Pt", "8d", 0.2382, 0.25, 0.125], ["Al", "4a", 0, 0, 0], ["Sb", "4b", 0, 0, 0.5]], "relaxed_in": "r²SCAN", "starting_structure": "a calculated one from the Open Quantum Materials Database"}, "ground_state": {"method": "r²SCAN", "program": "dft", "energy_above_hull_meV_per_atom": 0, "band_gap_eV": 1.23, "band_gap_with_spin_orbit_eV": 1.11, "magnetic_order": "none"}, "notes_on_the_results": {"notes": ["With 2% less and more volume (steps of 0.02 in ln V), and the shape and atoms relaxed, the pressure changes by +3.02 and −2.76 GPa, which is a bulk modulus of 144 GPa. Each 1% of volume changes a by 0.33% and c by 0.34%.", "The r²SCAN gap changes by +35 meV when squeezed and by −36 meV when stretched, so dE/d ln V is −1.78 eV and dE/dP is 12.3 meV per GPa.", "The gap stays direct, so the least direct gap has nearly the same slope."]}, "run_times": {"this_property": ["r²SCAN relaxation in a fixed cell, 5 runs (12 atoms, 147 k-points): from 9 s (1 step) to 16 s (4 steps) on 16 vCPUs (AMD EPYC), summing to 69 s.", "r²SCAN single point with band energies, 3 runs (12 atoms, 36 k-points, bands at 31 k-points): 18 to 25 s each on 4 vCPUs (AMD EPYC), summing to 61 s.", "Together these used 22 vCPU-minutes."]}}